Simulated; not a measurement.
{"formula": "ScFeRh2Sb2", "space_group": "Pmn2_1", "property": "band gap", "method": {"name": "HSE06, without phonons or spin–orbit coupling", "program": "dft", "known_error": "In our tests HSE06 closed several narrow gaps, of up to 0.3 eV, and an optical one of 0.75 eV. A zero can also be false where the real crystal has a lower symmetry."}, "notes": ["The run keeps the crystal's symmetry, so it could miss a gap that needs orbitals or charges to order.", "The remaining notes are on the crystal's structure and ground state.", "r²SCAN puts the magnetic metals Cr, Fe and Co too low in energy beside many of their compounds, so one that has been made can seem unstable, most of all where that element is among its competing phases.", "r²SCAN can give a metal moments that are too large, or that the real one lacks, and can choose the wrong order."], "structure": {"cell": {"a": 4.394, "b": 8.581, "c": 6.176}, "sites": [["Sc", "2a", 0, 0.1244, 0], ["Fe", "2a", 0, 0.621, 0.0096], ["Rh", "2a", 0, 0.387, 0.2695], ["Rh", "2a", 0, 0.8598, 0.2467], ["Sb", "2a", 0, 0.1263, 0.4985], ["Sb", "2a", 0, 0.6262, 0.5295]], "relaxed_in": "r²SCAN", "starting_structure": "a calculated one from the Open Quantum Materials Database"}, "values": {"band_gap_eV": 0.0}, "ground_state": {"method": "r²SCAN", "program": "dft", "energy_above_hull_meV_per_atom": 48, "band_gap_eV": 0.0, "band_gap_with_spin_orbit_eV": 0.0, "magnetic_order": "ferromagnetic"}, "notes_on_the_results": {"notes": ["It isn't counted as a half-metal in HSE06: the minority spin has a gap of 0.77 eV, but the Fermi level lies at or beyond its lower edge."]}, "run_times": {"this_property": ["HSE06 single point with band energies (12 atoms, 90 k-points, bands at 11 k-points, spin-polarised): 4.9 min on 16 vCPUs (Intel Xeon).", "HSE06 single point (12 atoms, 90 k-points, spin-polarised): 2.8 min on 16 vCPUs (Intel Xeon).", "Together these used 2.0 vCPU-hours."]}}